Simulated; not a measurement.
{"formula": "K3Sr2UO6", "space_group": "C2/m", "property": "magnetic ordering temperature, exchange couplings and magnons", "method": {"name": "r²SCAN+U (U = 1 eV on uranium) fit to collinear orders' energies, with a classical Monte Carlo", "program": "The DFT code and UppASD 6.0.2", "known_error": "Our tests had too few crystals with such spins to give its error."}, "notes": ["These values belong to the calculated collinear order, which may well not be the real one, and another order would have others.", "The couplings are from the energies of collinear orders, with the relaxed crystal held. 10 runs were made, in cells of up to 24 atoms. The k-meshes have 24 to 32 points.", "The Curie–Weiss temperature is much rougher than an ordering temperature, and can have the wrong sign where couplings compete.", "With the same couplings, quantum spins S would have mean-field and Curie–Weiss temperatures (S + 1)/S times as large as these classical ones.", "With a U the couplings and magnons may still be too strong. Classical spins order too low, which can hide that in the temperature.", "The remaining notes are on the crystal's structure and ground state.", "The ground state's moments on uranium are the spins alone, without the orbital moments that spin–orbit coupling brings. The real moments on uranium, and their order, may be quite different, or they may vanish.", "In our tests on UO₂, CeO₂ and CeF₃, the gap in r²SCAN+U was about 1 to 3 eV too narrow (against the measured gaps in Chen and Kaltsoyannis, J. Phys. Chem. C 126, 11426, 2022; Lukens et al., Chemical Science, 2023; and Itoh et al., Journal of Luminescence, 2009).", "With spin–orbit coupling a gap in r²SCAN+U is usually too narrow, so it needn't be nearer the real one than the gap without.", "r²SCAN+U can choose the wrong magnetic order, or give one to a crystal that really has none."], "caution": "Some of these results are doubtful; see the notes after them.", "structure": {"cell": {"a": 6.284, "b": 10.876, "c": 6.536, "beta": 108.84}, "sites": [["K", "2a", 0, 0, 0], ["K", "4g", 0, 0.3328, 0], ["Sr", "4h", 0, 0.1667, 0.5], ["U", "2d", 0, 0.5, 0.5], ["O", "4i", 0.2735, 0, 0.6921], ["O", "8j", 0.2107, 0.3541, 0.6942]], "relaxed_in": "r²SCAN+U (U = 1 eV on uranium)", "starting_structure": "a calculated one from the Alexandria database"}, "values": {"curie_temperature_K": null}, "ground_state": {"method": "r²SCAN+U", "program": "dft", "energy_above_hull_meV_per_atom": 0, "magnetic_order": "ferromagnetic", "kind_of_order_is_decided_in_this_method": false}, "notes_on_the_results": {"notes": ["Because of the f moments of U, none of the figures below is given as a value.", "They are fitted to E = −Σ J e·e over pairs of unit vectors, so a positive J favours parallel spins. There are 5 couplings, out to 8.3 Å, which take in those of longer bonds. They have as many terms as there are energies, so nothing tests the fit. The spins are U 1.0 μB, by the orders' net moments. Spin–orbit coupling is left out, and the functional describes the f moments of U badly, so what follows may be far from the truth.", "The chief couplings in meV, each with the first atom's number of such neighbours: U–U +0.04 (6 at 6.28 Å), +0.01 (2 at 6.54 Å), −0.01 (2 at 7.46 Å), 0.00 (4 at 8.30 Å).", "All of one atom's couplings add up to: U +0.25 meV.", "Cooled in UppASD, the model ends in another collinear order, 0.01 meV per spin below this order. That gain is 5.0% of the cooled state's energy. In that state the U–U pairs at 6.54 Å that are parallel in this order have a mean cosine of −1.00, and the U–U pairs at 7.46 Å that are parallel in this order have a mean cosine of −1.00.", "In a classical Monte Carlo (UppASD) the cooled state orders at 0.62 K, against 1.0 K in mean field. That state isn't the collinear order that was calculated. The Curie–Weiss temperature is +0.97 K for these classical spins.", "The remaining notes are on the crystal's structure and ground state.", "The magnetic order is undecided, since the lowest states are too close to rank with confidence.", "The gap depends on the order: in r²SCAN+U and on the same k-points, another state, with opposed spins and no net moment, has a gap that is 0.09 eV wider."]}, "run_times": {"this_property": ["r²SCAN+U single point, 8 runs (24 atoms, spin-polarised): from 11 s (24 k-points) to 28 s (30 k-points) on 16 vCPUs, summing to 2.5 min.", "r²SCAN+U single point, 2 runs (24 atoms, 24 k-points, spin-polarised): 22 to 31 s each on 4 vCPUs (AMD EPYC).", "UppASD, classical Heisenberg Monte Carlo temperature scan with the model's ground state (1 spin and 7 couplings per cell, supercells of some thousands of spins): 27 s on 16 vCPUs (AMD EPYC).", "Together these used 50 vCPU-minutes."]}}